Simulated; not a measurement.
{"formula": "RuMo2Se4", "space_group": "P1", "property": "relaxed structure and formation energy", "method": {"name": "r²SCAN", "program": "dft", "known_error": "On compounds other than oxides and halides in our tests, it missed measured formation enthalpies by 0.06 eV per atom and volumes by 1.6% on average. Its competing phases and elements may have used any of our builds. Put on one zero, their energies agreed within 0.13 meV per atom in nine of ten, but about one magnetic run in fifty ended in another state."}, "notes": ["A learned potential took the relaxation's first steps, and DFT finished it. No distortion of lower symmetry was looked for, except any that an order of spins or orbitals brings, so the crystal may be unstable against one.", "The hull is built from a list of measured and predicted phases of these elements, in the same method. Most of those were relaxed by a learned potential and then loosely by DFT, which in a few left the potential's cell as it was.", "In our tests the cohesive energies of 22 transition metals missed by 0.4 eV per atom on average, and a compound carries its elements' errors in proportion.", "A label such as Ru1 counts that element's sites, in the structure's order.", "The formation energy is relative to hcp Ru, bcc Mo and trigonal Se.", "The relaxed crystal is itself among the listed phases, one from the Materials Project."], "caution": "Some of these results are doubtful; see the notes after them.", "structure": {"cell": {"a": 6.715, "b": 6.74, "c": 6.759, "alpha": 92.69, "beta": 92.99, "gamma": 94.24}, "sites": [["Ru", "1a", 0, 0, 0], ["Ru", "1a", 0.1327, 0.6846, 0.1714], ["Mo", "1a", 0.0915, 0.4758, 0.8183], ["Mo", "1a", 0.311, 0.8234, 0.86], ["Mo", "1a", 0.7847, 0.6461, 0.9538], ["Mo", "1a", 0.9621, 0.7852, 0.6476], ["Se", "1a", 0.1689, 0.1145, 0.6914], ["Se", "1a", 0.2805, 0.614, 0.5294], ["Se", "1a", 0.3225, 0.0128, 0.192], ["Se", "1a", 0.416, 0.505, 0.0337], ["Se", "1a", 0.6778, 0.9673, 0.7846], ["Se", "1a", 0.7574, 0.4507, 0.624], ["Se", "1a", 0.8283, 0.8508, 0.2804], ["Se", "1a", 0.9194, 0.3575, 0.1418]], "relaxed_in": "r²SCAN", "before_relaxation": {"source": "a calculated one from the Alexandria database", "space_group": "P1", "cell": {"a": 6.732, "b": 6.752, "c": 6.771, "alpha": 92.38, "beta": 92.7, "gamma": 93.97}, "sites": [["Ru", "1a", 0, 0, 0], ["Ru", "1a", 0.132, 0.6816, 0.176], ["Mo", "1a", 0.0929, 0.4694, 0.8213], ["Mo", "1a", 0.3153, 0.8201, 0.8618], ["Mo", "1a", 0.7815, 0.6445, 0.9566], ["Mo", "1a", 0.9638, 0.783, 0.6458], ["Se", "1a", 0.1726, 0.1109, 0.6886], ["Se", "1a", 0.2851, 0.6084, 0.533], ["Se", "1a", 0.323, 0.0105, 0.1932], ["Se", "1a", 0.4158, 0.4982, 0.0378], ["Se", "1a", 0.6793, 0.9679, 0.7824], ["Se", "1a", 0.7587, 0.4478, 0.6265], ["Se", "1a", 0.8244, 0.8504, 0.2818], ["Se", "1a", 0.9169, 0.356, 0.1474]]}}, "values": {"formation_energy_eV_per_atom": -0.627, "energy_above_hull_meV_per_atom": 48, "cohesive_energy_eV_per_atom": 4.58, "band_gap_eV": 0.61, "gap_is_direct": false, "least_direct_gap_eV": 0.65, "density_g_per_cm3": 6.65, "volume_Å3_per_atom": 21.73, "magnetic_order": "none", "dimensions_of_bonding": 3, "is_polar": true, "nearest_neighbours_Å": {"Ru–Se": 2.46, "Mo–Se": 2.52}, "neighbours": {"Ru1 and Ru2": "5 Se at 2.46 to 2.66 Å, 1 Ru at 2.66 Å and 3 Mo at 2.65 to 2.72 Å", "Mo1 and Mo4": "5 Se at 2.53 to 2.66 Å, 3 Mo at 2.61 to 2.67 Å and 1 Ru at 2.70 to 2.72 Å", "Mo2 and Mo3": "5 Se at 2.52 to 2.68 Å, 2 Ru at 2.65 to 2.69 Å and 2 Mo at 2.62 to 2.67 Å", "Se1": "3 Mo (1 at 2.53, 1 at 2.54 and 1 at 2.64 Å) and 1 Ru at 2.55 Å", "Se2, Se4 and Se5": "3 Mo at 2.54 to 2.68 Å and 1 Ru at 2.52 to 2.64 Å", "Se3": "2 Ru at 2.46 Å and 1 Mo at 2.52 Å", "Se6": "3 Mo (2 at 2.53 and 1 at 2.55 Å)", "Se7": "2 Ru at 2.48 and 2.53 Å and 2 Mo at 2.54 and 2.66 Å", "Se8": "2 Ru at 2.53 and 2.66 Å and 2 Mo at 2.57 and 2.65 Å"}, "lowest_mixture_of_other_formulas": [{"formula": "MoSe2", "space_group": "R3m", "share_of_atoms": 0.857, "formation_energy_eV_per_atom": -0.749, "structure_is_from": "the Materials Project"}, {"formula": "Ru", "share_of_atoms": 0.143}], "energy_above_that_mixture_meV_per_atom": 15}, "measured": ["Measured on Mo4Ru2Se8 (Chevrel phase, R-3): band gap 1.3 eV."], "notes_on_the_results": {"notes": ["With a gap as narrow as this crystal's, r²SCAN can put the wrong valley lowest, as it does in Ge.", "Through its 5 Se, each Ru shares edges with 1 Ru and 4 Mo, and corners with 1 Ru (Ru–Se–Ru 131°) and 3 Mo. Through their 5 Se, Mo1 and Mo4 each share edges with 2 Ru and 3 Mo, and corners with 1 Ru and 3 Mo (Mo–Se–Mo 129 to 135°). Through their 5 Se, Mo2 and Mo3 each share edges with 2 Ru and 3 Mo, and corners with 2 Ru and 2 Mo (Mo–Se–Mo 129 to 135°).", "The crystal lies 48 meV per atom above another structure of this formula, one from the Materials Project in space group P-1. That structure has a formation energy of −0.675 eV per atom and 21.8 Å³ per atom, and is listed with 14 atoms in its primitive cell. On its own mesh of k-points, that structure's gap is 0.6 eV in r²SCAN (a full calculation, which looks between those k-points, may find it up to 1 eV narrower, or closed).", "No moments survive from a start with parallel spins.", "The band gap is indirect, from a point near k = (0.11, 0.12, 0.18) to the zone-boundary point k = (0, 0.5, −0.5). The least direct gap lies at a point near k = (0.21, 0.07, 0.14). Here k is in the reciprocal axes of the conventional cell.", "At its size, the gap in r²SCAN is typically 20 to 40% too narrow, by our tests, and can be under half the real one."]}, "run_times": {"relaxation_and_ground_state": ["The learned potential PET-MAD, first guess at the structure, which DFT may not use (14 atoms): 18 s on 4 vCPUs (AMD EPYC).", "r²SCAN single point, 2 runs (14 atoms): 12 s (36 k-points, spin-polarised) and 22 s (128 k-points) on 16 vCPUs.", "r²SCAN relaxation (14 atoms, 72 k-points, 6 steps): 23 s on 16 vCPUs (AMD EPYC).", "r²SCAN single point with band energies, 3 runs (14 atoms, 90 k-points): from 19 s (bands at 53 k-points) to 60 s (bands at 197 k-points) on 16 vCPUs, summing to 98 s.", "Together these used 43 vCPU-minutes."]}}